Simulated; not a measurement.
{"formula": "C12H15N3S2", "space_group": "Cc", "property": "orbital make-up of the electronic states", "method": {"name": "r²SCAN+rVV10, with Löwdin's projections of the states", "program": "our DFT code", "known_error": "In our tests on 61 crystals, our DFT code and VASP agreed within 0.05 eV on a centre and 1 point on a share nine times in ten, but another choice of orbitals often changes a share by 10 to 60% of itself, and typically moves a centre by 0.1 eV, or by 0.3 for an early metal's d and 0.7 for a metal's p."}, "notes": ["Our DFT code projects the states on free atoms' orbitals, made orthogonal by Löwdin's method, and our own script averages over energy, so counts and shares are approximate.", "A shell's centre is the mean energy of the middle 80% of its filled states, over all its element's atoms, and its marks are the means around their 10% and 90% points. Its count includes its share of the bonds, so a formally empty shell has one too.", "Energies are from the valence-band top, and states are counted down to −12 eV. A shell may have gaps between its marks, so its centre is a mean and needn't be a level. Weight in a distant band can pull a mark far out, and the centre too.", "The shares of the highest filled and the lowest empty state are means over any states that are degenerate with them. Those within 0.3 eV can differ, since a flatter band nearby can outweigh that state.", "The rest of the states lies in shells that aren't named, such as most elements' outer s, or in no orbital, as between the atoms.", "The remaining notes are on the crystal's structure and ground state.", "In a crystal of molecules, the gap in r²SCAN+rVV10 was typically 35 to 45% narrower than by G₀W₀ in our tests."], "caution": "Some of these results are doubtful; see the notes after them.", "values": {"filled_shells": {"C 2p": {"electrons_per_atom": 2.8, "centre_eV": -5.04, "lower_mark_eV": -9.1, "upper_mark_eV": -1.6}, "H 1s": {"electrons_per_atom": 0.7, "centre_eV": -5.29, "lower_mark_eV": -10.2, "upper_mark_eV": -2.5}, "N 2p": {"electrons_per_atom": 3.5, "centre_eV": -4.74, "lower_mark_eV": -9.9, "upper_mark_eV": -1.3}, "S 3p": {"electrons_per_atom": 3.8, "centre_eV": -3.83, "lower_mark_eV": -8.0, "upper_mark_eV": -1.2}}, "shares_within_0.3_eV_of_the_valence_band_top_percent": {"C 2p": 79, "N 2p": 10, "S 3p": 9, "H 1s": 1, "the rest": 2}, "shares_within_0.3_eV_of_the_conduction_band_bottom_percent": {"C 2p": 58, "N 2p": 18, "S 3p": 17, "H 1s": 1, "the rest": 6}, "shares_of_the_highest_filled_state_percent": {"C 2p": 95, "N 2p": 3, "S 3p": 1, "the rest": 2}, "shares_of_the_lowest_empty_state_percent": {"C 2p": 57, "N 2p": 18, "S 3p": 17, "H 1s": 1, "the rest": 7}}, "structure": {"cell": {"a": 11.293, "b": 11.776, "c": 9.676, "beta": 108.08}, "sites": [["C", "4a", 0, 0.0062, 0], ["C", "4a", 0.002, 0.4217, 0.4792], ["C", "4a", 0.0162, 0.3628, 0.6097], ["C", "4a", 0.051, 0.0904, 0.1234], ["C", "4a", 0.0919, 0.3766, 0.421], ["C", "4a", 0.1563, 0.2931, 0.5196], ["C", "4a", 0.1623, 0.2178, 0.7673], ["C", "4a", 0.2243, 0.2918, 0.8992], ["C", "4a", 0.2574, 0.2736, 0.3648], ["C", "4a", 0.3351, 0.3589, 0.8851], ["C", "4a", 0.3676, 0.0261, 0.1205], ["C", "4a", 0.3906, 0.437, 0.0145], ["H", "4a", 0.0739, 0.0516, 0.4919], ["H", "4a", 0.0863, 0.0475, 0.2286], ["H", "4a", 0.0881, 0.1668, 0.7864], ["H", "4a", 0.1274, 0.1403, 0.108], ["H", "4a", 0.1546, 0.3494, 0.918], ["H", "4a", 0.2301, 0.1601, 0.7459], ["H", "4a", 0.2546, 0.2357, 0.994], ["H", "4a", 0.3063, 0.4103, 0.7857], ["H", "4a", 0.3234, 0.2405, 0.3141], ["H", "4a", 0.297, 0.0123, 0.6591], ["H", "4a", 0.3182, 0.4949, 0.0264], ["H", "4a", 0.4066, 0.3002, 0.8728], ["H", "4a", 0.4199, 0.3864, 0.1147], ["H", "4a", 0.469, 0.448, 0.3962], ["H", "4a", 0.4788, 0.35, 0.6305], ["N", "4a", 0.1101, 0.2838, 0.635], ["N", "4a", 0.248, 0.2357, 0.4884], ["N", "4a", 0.4406, 0.109, 0.1883], ["S", "4a", 0.1532, 0.3799, 0.2795], ["S", "4a", 0.388, 0.0218, 0.4605]], "relaxed_in": "r²SCAN+rVV10", "starting_structure": "a measured one from the Crystallography Open Database"}, "ground_state": {"method": "r²SCAN+rVV10", "program": "our DFT code", "energy_above_hull_meV_per_atom": 192, "magnetic_order": "none"}, "notes_on_the_results": {"notes": ["What a shell has below the lowest energy that is counted, as in the 2s bands of N, O and F, is left out, so its count can be short. That limit may run through a band here, so the marks and centres of H 1s may depend on it."]}, "run_times": {"this_property": ["Our DFT code, r²SCAN+rVV10 single point with density of states (64 atoms, 48 k-points, 294-point k-mesh for the density of states): 2.4 min on 16 vCPUs (AMD EPYC)."]}}